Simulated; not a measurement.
{"formula": "MnBr2", "space_group": "P-3m1", "property": "dielectric response", "method": {"name": "r²SCAN+U+rVV10 (U = 1.7 eV on Mn) finite displacements for the vibrations and the Born charges, by forces and Berry phases, and HSE06 perturbation theory for the electronic permittivity, at 0 K, in its magnetic order", "program": "dft", "known_error": "In our tests of this method on magnetic insulators in which HSE06 gave a value, most of them with a U, the electronic permittivity was typically 5% from the measured one (12 crystals, whose mean errors reached 10%), and the static one typically 7% (15, many measured at room temperature, whose mean errors reached 21%), but no tested crystal was made of layers or chains."}, "notes": ["Perturbation theory here doesn't take r²SCAN with spin, so the electronic permittivity is HSE06's, on the same structure.", "The indices and the reflectance, at normal incidence, hold well below the gap and above the vibrations, and the polarisability is by Clausius and Mossotti's relation. A single permittivity is a mean over directions, and the single index and the reflectance follow from the mean electronic permittivity. The principal indices are listed lowest first, and the birefringence is their spread.", "Tensors have x along a and y in the plane of a and b, and a Born tensor is that of the atom at its site's listed position, with a row for each direction of the field.", "The listed frequencies are harmonic, at Γ and transverse, with each degenerate set given once. Stability away from Γ wasn't calculated.", "The remaining notes are on the crystal's structure and ground state.", "In our tests on five chlorides and bromides, the gap in r²SCAN with a U was up to 1.5 eV too narrow.", "r²SCAN+U+rVV10 can choose the wrong magnetic order, or give one to a crystal that really has none."], "structure": {"cell": {"a": 3.861, "c": 6.243}, "sites": [["Mn", "1a", 0, 0, 0], ["Br", "2d", "1/3", "2/3", 0.243]], "relaxed_in": "r²SCAN+U+rVV10 (U = 1.7 eV on Mn)", "starting_structure": "a calculated one from the Materials Project"}, "values": {"static_permittivity": 7.24, "electronic_permittivity": 3.68, "ionic_permittivity": 3.56, "refractive_index": 1.92, "principal_refractive_indices": [1.814, 1.968, 1.968], "birefringence": 0.154, "reflectance_below_the_gap": 0.099, "electronic_polarisability_Å3_per_formula_unit": 9.07, "static_permittivity_tensor": [[8.85, 0, 0], [0, 8.85, 0], [0, 0, 4.02]], "electronic_permittivity_tensor": [[3.87, 0, 0], [0, 3.87, 0], [0, 0, 3.29]], "born_charges_e": [{"site": "Mn", "mean": 2.24, "tensor": [[2.61, 0, 0], [0, 2.61, 0], [0, 0, 1.5]]}, {"site": "Br", "mean": -1.12, "tensor": [[-1.31, 0, 0], [0, -1.31, 0], [0, 0, -0.75]]}], "infrared_active_frequencies_cm-1": [143, 215], "permittivity_that_each_adds": [3.32, 0.24], "other_optical_frequencies_cm-1": [92, 153], "highest_polar_longitudinal_frequency_cm-1": 238}, "ground_state": {"method": "r²SCAN+U+rVV10", "program": "dft", "energy_above_hull_meV_per_atom": 0, "magnetic_order": "antiferromagnetic"}, "notes_on_the_results": {"notes": ["Of the 3.56 that the ions add to the mean permittivity, 3.32 comes from the vibration at 143 cm⁻¹ (kinetic energy 74% Mn and 26% Br). The polar vibrations' mean frequency, weighted by what each adds and taken over inverse squares, is 146 cm⁻¹.", "The lowest optical vibration's kinetic energy is 100% Br, and the highest one's 74% Mn and 26% Br.", "The structure's symmetry forbids piezoelectricity.", "For comparison, the crystal was relaxed again and calculated wholly in PBEsol, with a U of 3.9 eV on Mn, without dispersion forces. Its volume there is 4.9% larger. Its gap on the k-mesh is then 3.42 eV. That gives a mean electronic permittivity of 3.76 and a static one of 7.18, with the lowest vibration at 86 cm⁻¹. That relaxation, and any run in PBEsol with phonons or Berry phases, count in this record's times, but not in its values."]}, "run_times": {"this_property": ["r²SCAN+U+rVV10 finite-difference Γ-point phonons with their ground state (6 atoms, 72 k-points, spin-polarised): 12 s on 16 vCPUs (AMD EPYC).", "r²SCAN+U+rVV10 single point with Berry-phase polarisation, 4 runs (6 atoms, 72 k-points, spin-polarised): 10 to 23 s each on 4 vCPUs (Intel Xeon), summing to 73 s.", "HSE06 single point (6 atoms, 36 k-points, spin-polarised): 7 s on 16 vCPUs (AMD EPYC).", "HSE06 DFPT permittivity and Born charges with their ground state (6 atoms, 36 k-points, further k-points of its own for the field's response, spin-polarised): 1.8 min on 16 vCPUs (Intel Xeon).", "PBEsol+U single point (6 atoms, 72 k-points, spin-polarised): 7 s on 4 vCPUs (AMD EPYC).", "PBEsol+U relaxation (6 atoms, 72 k-points, spin-polarised, 7 steps): 13 s on 4 vCPUs (AMD EPYC).", "PBEsol+U relaxation (6 atoms, 300 k-points, spin-polarised, 3 steps): 7 s on 16 vCPUs (AMD EPYC).", "PBEsol+U single point with band energies, 2 runs (6 atoms, 300 k-points, spin-polarised): 9 s (bands at 12 k-points) and 16 s (bands at 55 k-points) on 4 vCPUs (AMD EPYC).", "PBEsol+U DFPT Γ-point phonons, permittivity and Born charges with their ground state (6 atoms, 72 k-points, further k-points of its own for the field's response, spin-polarised): 27 s on 16 vCPUs (Intel Xeon).", "Together these used 50 vCPU-minutes."]}}